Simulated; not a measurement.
{"film": "Rh", "face": "Rh(111)", "precursor": "Rh(acac)(CO)2", "co_reactants": ["H2"], "abbreviations": {"Hacac": "acetylacetone (enol), C5H8O2", "acac": "acetylacetonate, C5H7O2"}, "about": "A calculated cycle of thermal atomic layer deposition (ALD), in growth on one face of the film itself, so it says nothing of nucleation on another material. Its values are calculated, and use a measurement only where they say so. The precursor and the process may never have been tried, and volatility wasn't calculated. * marks an adsorbed species, (g) a gas and (s) a solid. Formulas show which atoms are joined, and no multiple bonds.", "caveat": "In rev-vdW-DF2's tests of this slab with Cl, CO and an adatom, a finer k-mesh than the energies' moved an energy of adsorption by up to 0.01 eV (0.6%), a wider cell (where the site was the same) by 0.04 eV (2.1%), and more held layers by 0.06 eV (3.0%), where the percentages are of those energies' mean size. The clean slab has no moment in rev-vdW-DF2, but r²SCAN+rVV10 has a magnetic state that is 3 meV an atom lower, which isn't used.", "series": ["Thermal ALD on Rh(111) with H2, in which the metal's precursor changes", "Thermal ALD on Rh(111) from Rh(acac)(CO)2, in which the co-reactant changes", "Thermal ALD from Rh(acac)(CO)2 and H2, in which the film or its face changes"], "conditions": "Rh(acac)(CO)2 at 10 Pa for 2 s, then H2 at 100 Pa for 10 s, each followed by 5 s in vacuum.", "method": {"slab": "The slab was cut from the crystal at rev-vdW-DF2's lattice (a = 3.811 Å), and is 6.6 Å thick, with its lowest 50% of atoms held.", "dft": "Plane-wave PAW DFT in our DFT code. Each adsorbed fragment and each step was calculated alone on a slab about 11 to 14 Å wide. Learned potentials proposed poses and paths, and rev-vdW-DF2 gave the structures and the adsorbates' harmonic vibrations. r²SCAN+rVV10, optB88-vdW and RPBE are single points on those. optB88-vdW is close kin to rev-vdW-DF2, so their agreement shows little. RPBE has no dispersion, and can leave a molecule unbound on those structures, which acts as a false barrier to its landing, so its kinetics means little for bulky precursors.", "network": "The steps were listed by rule: the loss of each ligand, the scissions of small fragments, chosen transfers of H and of ligands, and the ways to volatile products. A step outside that list may be faster. A metal complex or silane that any of our cycles doses is taken only in the pose in which it lands, even where a step makes it on the face. Some have a form that is lower by 0.2 to about 2 eV, so such a step can be far too slow. A larger ligand breaks down only by the one or two routes that a rough search with the learned potential PET-MAD found easiest, and takes H in one order. That choice matters: for one Ru precursor, adding other cycles' carbon fragments cut the growth 7 to 600 times, and the precursor's own deposition thousands of times.", "rates": "Harmonic transition-state theory, on the adsorbates' own modes less a saddle's lowest, with those under 50 cm⁻¹ raised to that, and ideal gases with their full entropy. There's no tunnelling, and equivalent paths count once. Diffusion and a molecule's landing in its adsorbed state are assumed to have no barrier. An atom joins or leaves a solid, with no barrier, as a bare adatom. On a flat face a lone one usually lies well above the solid, so the last ligand may leave more easily at a real step or island. A metal atom can also do so with one of the face's O, as at a kink, and in a further run with one halogen. Either can give etching, which may or may not be real. Where DFT's layers of a compound film's own elements, or of Al or Zn, gather into islands, atoms also pass straight between those and the solids, which can speed etching as well as growth, though a step's values are a lone adatom's. Other atoms first have to leave theirs.", "simulation": "Our own mean-field rate equations, with 15 sites a nm² and nothing fitted to measurements, ran from the clean face for up to 100 cycles. Residues can go on building up for thousands, so even a growth that isn't marked as still changing may later fall, or stop. By-products never return, one with a metal, Si or B but no C or H leaves no faster than its vapour pressure in that functional allows (where it isn't also a reactant, and the calculated solids and 100 Pa of O2 can make it up; RPBE's is often many powers of ten above the others', and can give false etching), and the face keeps its structure. In a cycle, residues stay on top and block the face, and a solid that their chemical potentials favour is only noted. The precursor was also run by itself, on the steps that all its cycles on this face share, and once more with its metal's carbides, nitrides, oxides and phosphides free to grow and one atomic layer of the film within reach. Any carbon of its own can also become graphite, with no barrier, in a third such run, and in no other. In those three its own O, and its N except on a nitride, are crowded as its other fragments are. No other solid has a surface of its own, so the model can miss the growth of an oxide that ends a real window. The cycles ended sooner only where they repeated exactly, or were very slow to integrate. Any others are marked as still changing if their deposit varied by over 5% plus 0.005 atoms a nm² in the last 30, unless they swing. A swing's mean can depend on the time steps. Bare foreign adatoms that are under 1e-20 a site name no solid, unless the face also holds islands of them, or bare carbon chains.", "crowding": "A fragment's binding weakens as in DFT's layers of it, or of one with the same two or more atoms other than H, and steeply beyond the densest, which a small cell can make too sharp for a large ligand. Any other, and NH3, is raised by the layer's spreading pressure times its van der Waals footprint, and if it's volatile by at most its binding. Any attraction in DFT's layers is left out, unless single atoms gather into islands. A gas with a calculated vapour pressure counts as volatile above 1e-4 Pa, a sharp switch that can itself start or stop the growth. Only this cycle's own layers lend their curves, so another cycle on this face may crowd the same fragment differently. A molecule that may lie on top of the layer takes almost no room, so one that evaporates slowly can pile up past a layer. A metal complex's saddle is raised as its reactants are, and any other by the mean of its two sides. There are no hydrogen bonds between unlike species, so NH3 and H2O are hindered too much. In 5678 of our rev-vdW-DF2 calculations of a fragment or a saddle in a layer of another, made after this rule was chosen, the mean rise was 0.52 eV, and 0.80 eV by this rule, whose mean error was 0.50 eV (77% of the rises' mean size). 40% of those layers were of O, CO, Cl or F, and 75% on pure metals. A full layer can jam, since a step's products need their whole size in it, which can give a false lack of growth. Growth can be very sensitive to those sizes: making one residue 7% smaller cut one cycle's a hundredfold, and giving fragments that differ only in H their own sizes, in place of one, moved some onsets by over 200 K, in several functionals alike. The model also assumes that H crowds only H, that bare metal atoms crowd only each other, that a co-reactant's own O, N, halogen, Si, B, Al or Zn species crowd only each other (but for O beside a halide or oxide precursor), and that all the rest crowd each other. In DFT's layers those groups do crowd each other. The assumption stands in for a real layer's defects and for reactions on top of it, so the groups' amounts can add up to more than a real face holds. One further run has a single group. Where a layer was calculated in two cells, and its lone fragment binds more strongly in the wider one than in the narrower, that gain is left out, as is any smaller repulsion."}, "checks_against_measurements": ["This model missed our pass mark against published processes (70% of each outcome right, and temperatures within 50 K, better than guessing their median and 75% in order). So did an earlier version, whose cases guided its changes. It ran at its own doses, on flat faces, and is fitted to no case, but wasn't built blind to any. Growth counted, self-limited or not, at any temperature that the paper tried, unless one foreign solid stayed favoured. The figures are rev-vdW-DF2's. Its new cases are too few for a pass. Of 6 processes that grew the metal, it grew it in 3, but all of those are just old cases with one more dose. In 6 that grew an oxide or a nitride, it grew no metal, but nothing else either. For 7 precursors, its temperatures of decomposition were a mean 219 K from the published ones (42% of the absolute temperature; +162 K with its sign), or 120 K (23%; +40 K) if their carbon can become graphite, against 85 K for guessing their median. Many of the published ones are only upper bounds, and one is disputed. On the old cases, which are no test of the changes, it grew the metal in 19 of the 24 that did (RPBE in 4, and rev-vdW-DF2 in 2 if every adsorbate crowds every other), and wrongly in 3 of the 11 that didn't. It was off by 78 K (16%; +58 K) in 18 lowest reported temperatures of growth, against 47 K for guessing, and by 267 K (50%; +255 K) in 8 of decomposition, or 126 K (24%; +37 K) with graphite, against 86 K. Temperatures outside 50 to 650 °C count as those ends, and without graphite 9 of the 15 precursors didn't decompose below 650 °C. Most of the processes that grew the metal burn the ligands of Ru, Rh or Ir, and none confirms the model's growth from a chloride, or of a silicide or an aluminide.", "Against the tabulated enthalpies of 26 whole reactions of 12 precursors (halides, carbonyls and RuO₄), for each molecule of precursor, the mean absolute error was 1.57 eV (47% of the mean size) in rev-vdW-DF2, 1.59 (47%) in r²SCAN+rVV10, 1.94 (57%) in optB88-vdW and 1.76 (52%) in RPBE. Every one was too far uphill in every method, so the methods' spread doesn't show this error. VASP repeated three of them in all but RPBE, and was a further 0.05 to 0.36 eV uphill (2% to 13% of the error). In rev-vdW-DF2, 93 differences between them of over 0.3 eV (5.1 on average) were 15% off, and 95% had the right sign. So rev-vdW-DF2 missed our pass mark (0.5 eV and 15%). For 3 that burn two precursors' ligands, the mean absolute error was 5.53 eV (8.9% of the mean size) in rev-vdW-DF2, 4.46 (7.1%) in r²SCAN+rVV10, 5.67 (9.1%) in optB88-vdW and 4.88 (7.8%) in RPBE. So rev-vdW-DF2 missed our pass mark (the same).", "Against 15 barriers of small molecules on Ru, Rh, Ir and NiAl, derived from measurements (three are those of functionals that match molecular beams, one of them RPBE), the mean absolute error was 0.41 eV (46% of the mean size) in rev-vdW-DF2, 0.50 (55%) in r²SCAN+rVV10, 0.35 (39%) in optB88-vdW and 0.16 (18%) in RPBE. On average rev-vdW-DF2 put the 7 from the gas 0.56 eV (77%) too low, the 5 splittings on the surface 0.29 eV (31%) too low and the 3 recombinations 0.28 eV (22%) too high. In rev-vdW-DF2, 29 differences between them of over 0.2 eV (0.87 on average) were 58% off, and 86% had the right sign. So rev-vdW-DF2 missed our pass mark (0.2 eV and 25%, with differences under 50% off and 85% right in sign). RPBE met it. Trends between faces are barely tested. No measured case had a halogen, a precursor or a large ligand, or was on Mo or a silicide.", "Against 9 binding energies of H, O and small molecules on Ru, Rh and Ir, derived from measurements, the mean absolute error was 0.33 eV (29% of the mean size) in rev-vdW-DF2, 0.49 (43%) in r²SCAN+rVV10, 0.33 (29%) in optB88-vdW and 0.29 (25%) in RPBE. In rev-vdW-DF2, all of them were too strong. RPBE's error is mostly that of NH₃ and two alkanes, which it binds too weakly or not at all. In rev-vdW-DF2, 7 differences between them of over 0.2 eV (0.61 on average) were 25% off, and 100% had the right sign. So rev-vdW-DF2 missed our pass mark (0.2 eV and 25%, with differences under 50% off and 85% right in sign). Trends between faces are barely tested. No measured case had a halogen, a precursor or a large ligand, or was on Mo or a compound."], "this_network": {"fragments": 53, "steps": {"with a saddle": 79}, "layers": 11}, "how_steps_are_given": "Each functional's list is the reaction energy and the barrier (electronic, in eV), and log10 of the rate constant per second at 200, 300 and 400 °C. All are for the bare face, and count from reactants that lie apart, so crowding changes them. A rate is the constant times each reactant's coverage, and a landing's is for one site at its dose's pressure. The bonds and the prefactor are rev-vdW-DF2's, and the prefactor goes with the electronic barrier at 300 °C. The lists of fastest steps rank only scissions, chosen transfers and desorption, and not additions or most other reverse steps, which may be faster.", "cycle": {"simulation": "rev-vdW-DF2's at 225 °C", "outcome": "self-limited growth", "its last cycle's balance for each Rh atom, to two figures, without traces but with side reactions, which an endless supply of gas can make huge": "Rh(acac)(CO)2(g) + 2.2 H2(g) → Rh(s) + 0.054 CH2CO(g) + 0.058 C2H2(g) + 4 CO(g) + 2.8 CH4(g)", "route": "One closed route along that cycle's net flows, for one unit of Rh. Others run beside it, so its net reaction needn't be the balance.", "net": {"reaction": "Rh(acac)(CO)2(g) + 5/2 H2(g) → Rh(s) + 4 CO(g) + 3 CH4(g)", "electronic energy, and free energy at 200, 300 and 400 °C with each gas at 1 bar, in eV": {"rev-vdW-DF2": [1.28, -1.34, -1.89, -2.42], "r²SCAN+rVV10": [1.31, -1.31, -1.86, -2.39], "optB88-vdW": [1.18, -1.44, -1.99, -2.52], "RPBE": [0.47, -2.14, -2.69, -3.22]}, "agreement": "The functionals agree on the sign at 300 °C, where they differ by up to 0.83 eV, or 39% of its mean size.", "by_other_methods": {"about": "Enthalpy at 298 K, partly from measurement. The gases and the solid's free atoms are in each method, in Gaussians, with rev-vdW-DF2's vibrations. The atoms condense by their elements' measured enthalpies of sublimation (CRC Handbook, 2000), and a compound forms from its elements in rev-vdW-DF2. It has no spin–orbit coupling, whose lowering of a heavy atom would put deposition further downhill. No rate or simulation uses it. Against the tabulated enthalpies of 12 reductions of gaseous halides and oxides by H₂, the mean absolute error was 0.46 eV (20% of the mean size) in ωB97M-V, 0.55 (23%) in ωB97M(2) and 0.35 (15%) in CCSD(T). So ωB97M-V missed our pass mark (0.5 eV and 15%). On the 26 reactions by which the slabs' methods were checked, the mean absolute error was 0.72 eV (21% of the mean size) in ωB97M-V, 0.85 (25%) in ωB97M(2) and 0.32 (9.4%) in CCSD(T). On the 3 that burn ligands, the mean absolute error was 1.68 eV (2.7% of the mean size) in ωB97M-V, 1.68 (2.7%) in ωB97M(2) and 0.32 (2.1%) in CCSD(T) (on the 1 that gave a value). No scored case had Rh or Ir.", "enthalpy_at_25_°C_eV": {"CCSD(T)": -0.34, "ωB97M-V": -0.63, "ωB97M(2)": -0.1}}}, "doses": [{"dose": "Rh(acac)(CO)2", "sum": "Rh(acac)(CO)2(g) → Rh(s) + 4 CO(g) + 11/4 H2(g) + 3/2 CHC*", "steps": [{"step": "Rh(acac)(CO)2(g) → Rh(acac)(CO)2*", "rev-vdW-DF2": [-3.27, 0.0, 3.7, 3.7, 3.6], "r²SCAN+rVV10": [-3.95, 0.0, 3.7, 3.7, 3.6], "optB88-vdW": [-3.27, 0.0, 3.7, 3.7, 3.6], "RPBE": [-0.67, 0.0, 3.7, 3.1, 2.4]}, {"step": "Rh(acac)(CO)2* → Rh(CH3C(O)CHC(CH2)O)(CO)2* + H*", "rev-vdW-DF2": [-0.44, 0.35, 10.5, 10.9, 11.2], "r²SCAN+rVV10": [-0.55, 0.33, 10.7, 11.1, 11.4], "optB88-vdW": [-0.37, 0.43, 9.6, 10.2, 10.6], "RPBE": [-0.31, 0.42, 9.7, 10.3, 10.7], "bonds_at_the_saddle": "C–H 1.41 Å", "log10_prefactor": 14.0}, {"step": "Rh(CH3C(O)CHC(CH2)O)(CO)2* → Rh(CO)2* + CH3C(O)CHC(CH2)O*", "note": "Its top is the highest of several saddles.", "rev-vdW-DF2": [0.36, 1.0, 3.4, 5.2, 6.5], "r²SCAN+rVV10": [0.27, 1.09, 2.4, 4.4, 5.8], "optB88-vdW": [0.47, 1.01, 3.3, 5.2, 6.5], "RPBE": [0.46, 0.9, 4.5, 6.1, 7.3], "bonds_at_the_saddle": "Rh–O 2.11 Å", "log10_prefactor": 14.0}, {"step": "CH3C(O)CHC(CH2)O* → CH2C(O)CHC(CH2)O* + H*", "rev-vdW-DF2": [-0.4, 0.26, 10.7, 10.9, 11.1], "r²SCAN+rVV10": [-0.52, 0.2, 11.3, 11.4, 11.6], "optB88-vdW": [-0.29, 0.39, 9.3, 9.8, 10.2], "RPBE": [-0.12, 0.52, 7.9, 8.7, 9.2], "bonds_at_the_saddle": "C–H 1.44 Å", "log10_prefactor": 13.2}, {"step": "CH2C(O)CHC(CH2)O* → CH2C(O)CHC(CH)O* + H*", "rev-vdW-DF2": [0.54, 1.13, 3.2, 5.1, 6.4], "r²SCAN+rVV10": [0.63, 1.24, 2.0, 4.1, 5.5], "optB88-vdW": [0.62, 1.2, 2.4, 4.4, 5.8], "RPBE": [0.38, 0.99, 4.7, 6.3, 7.4], "bonds_at_the_saddle": "C–H 1.58 Å", "log10_prefactor": 15.0}, {"step": "CH2C(O)CHC(CH)O* → CH2C(O)CHCO* + CH*", "rev-vdW-DF2": [-0.68, 0.52, 7.8, 8.7, 9.4], "r²SCAN+rVV10": [-0.86, 0.52, 7.8, 8.7, 9.4], "optB88-vdW": [-0.59, 0.6, 7.0, 8.1, 8.8], "RPBE": [-0.45, 0.65, 6.4, 7.6, 8.4], "bonds_at_the_saddle": "C–C 1.82 Å", "log10_prefactor": 13.3}, {"step": "CH2C(O)CHCO* → CH2C(CH)O* + CO*", "rev-vdW-DF2": [-0.26, 0.82, 5.4, 6.9, 7.9], "r²SCAN+rVV10": [-0.28, 0.91, 4.4, 6.1, 7.3], "optB88-vdW": [-0.23, 0.81, 5.5, 7.0, 8.0], "RPBE": [-0.44, 0.6, 7.7, 8.8, 9.6], "bonds_at_the_saddle": "C–C 1.83 Å", "log10_prefactor": 14.1}, {"step": "CH2C(CH)O* → CH2C(C)O* + H*", "rev-vdW-DF2": [-0.1, 0.45, 10.3, 10.9, 11.4], "r²SCAN+rVV10": [-0.17, 0.56, 9.1, 10.0, 10.6], "optB88-vdW": [-0.02, 0.47, 10.1, 10.8, 11.3], "RPBE": [-0.04, 0.23, 12.6, 12.9, 13.1], "bonds_at_the_saddle": "C–H 1.55 Å", "log10_prefactor": 14.9}, {"step": "Rh(CO)2* → Rh(CO)* + CO*", "rev-vdW-DF2": [0.16, 0.29, 10.0, 10.6, 11.0], "r²SCAN+rVV10": [0.25, 0.35, 9.4, 10.1, 10.5], "optB88-vdW": [0.13, 0.24, 10.6, 11.0, 11.4], "RPBE": [0.0, 0.12, 11.8, 12.0, 12.2], "bonds_at_the_saddle": "Rh–O 3.14 Å", "log10_prefactor": 13.1}, {"step": "CH2C(C)O* → CH2CO* + C*", "rev-vdW-DF2": [-0.29, 0.55, 8.4, 9.3, 10.0], "r²SCAN+rVV10": [-0.39, 0.65, 7.3, 8.5, 9.3], "optB88-vdW": [-0.27, 0.54, 8.5, 9.4, 10.1], "RPBE": [-0.27, 0.39, 10.1, 10.8, 11.2], "bonds_at_the_saddle": "C–C 1.99 Å", "log10_prefactor": 14.2}, {"step": "CH2CO* → CHCO* + H*", "rev-vdW-DF2": [-0.17, 0.5, 9.6, 10.3, 10.8], "r²SCAN+rVV10": [-0.14, 0.56, 8.9, 9.7, 10.3], "optB88-vdW": [-0.12, 0.55, 9.0, 9.8, 10.4], "RPBE": [-0.26, 0.4, 10.6, 11.2, 11.6], "bonds_at_the_saddle": "C–H 1.54 Å", "log10_prefactor": 14.7}, {"step": "CHCO* → CO* + CH*", "rev-vdW-DF2": [-1.19, 0.24, 11.0, 11.4, 11.7], "r²SCAN+rVV10": [-1.33, 0.2, 11.4, 11.8, 12.0], "optB88-vdW": [-1.13, 0.32, 10.1, 10.7, 11.0], "RPBE": [-1.11, 0.31, 10.2, 10.8, 11.1], "bonds_at_the_saddle": "C–C 1.59 Å", "log10_prefactor": 13.5}, {"step": "Rh(CO)* → Rh* + CO*", "rev-vdW-DF2": [0.14, 0.35, 9.2, 9.9, 10.3], "r²SCAN+rVV10": [0.17, 0.31, 9.6, 10.2, 10.6], "optB88-vdW": [0.18, 0.34, 9.3, 9.9, 10.4], "RPBE": [0.25, 0.42, 8.5, 9.3, 9.8], "bonds_at_the_saddle": "Rh–C 2.54 Å", "log10_prefactor": 12.9}, {"step": "CO* → CO(g)", "times": "4", "rev-vdW-DF2": [2.1, 2.1, -5.7, -1.9, 0.7], "r²SCAN+rVV10": [2.3, 2.3, -7.8, -3.7, -0.8], "optB88-vdW": [2.0, 2.0, -4.6, -1.0, 1.5], "RPBE": [1.58, 1.58, -0.2, 2.7, 4.6], "log10_prefactor": 16.6}, {"step": "Rh* → Rh(s)", "reaction_energy_eV": {"rev-vdW-DF2": -1.55, "r²SCAN+rVV10": -1.62, "optB88-vdW": -1.47, "RPBE": -1.36}}, {"step": "2 CH* → C2H2*", "times": "3/2", "rev-vdW-DF2": [0.46, 1.14, 0.6, 2.8, 4.3], "r²SCAN+rVV10": [0.57, 1.21, -0.1, 2.1, 3.7], "optB88-vdW": [0.4, 1.13, 0.7, 2.9, 4.4], "RPBE": [0.4, 1.13, 0.8, 2.9, 4.4], "bonds_at_the_saddle": "C–C 2.31 Å", "log10_prefactor": 12.8}, {"step": "C2H2* → CHC* + H*", "times": "3/2", "rev-vdW-DF2": [0.27, 0.97, 4.6, 6.2, 7.3], "r²SCAN+rVV10": [0.17, 0.93, 5.1, 6.6, 7.7], "optB88-vdW": [0.4, 1.09, 3.3, 5.1, 6.4], "RPBE": [0.39, 1.09, 3.3, 5.1, 6.4], "bonds_at_the_saddle": "C–H 1.61 Å", "log10_prefactor": 14.7}, {"step": "C* + H* → CH*", "rev-vdW-DF2": [-0.28, 0.74, 5.5, 6.9, 7.8], "r²SCAN+rVV10": [-0.17, 0.82, 4.7, 6.2, 7.3], "optB88-vdW": [-0.35, 0.74, 5.5, 6.9, 7.9], "RPBE": [-0.37, 0.73, 5.6, 7.0, 8.0], "bonds_at_the_saddle": "C–H 1.61 Å", "log10_prefactor": 13.4}, {"step": "2 H* → H2*, with no saddle by assumption", "times": "11/4", "note": "Many starts of H2* fell apart as they relaxed on the learned potential PET-MAD, so the simulation lets it split and rejoin with no saddle, beside any path that has one. DFT didn't test that.", "reaction_energy_eV": {"rev-vdW-DF2": 0.57, "r²SCAN+rVV10": 0.62, "optB88-vdW": 0.53, "RPBE": 0.53}}, {"step": "H2* → H2(g)", "times": "11/4", "rev-vdW-DF2": [0.47, 0.47, 9.4, 10.2, 10.7], "r²SCAN+rVV10": [0.65, 0.65, 7.4, 8.6, 9.3], "optB88-vdW": [0.39, 0.39, 10.3, 10.9, 11.3], "RPBE": [0.22, 0.22, 12.0, 12.3, 12.6], "log10_prefactor": 14.3}]}, {"dose": "H2", "sum": "21/4 H2(g) + 3/2 CHC* → 3 CH4(g)", "steps": [{"step": "H2(g) → H2*", "times": "21/4", "rev-vdW-DF2": [-0.47, 0.0, 5.8, 5.7, 5.7], "r²SCAN+rVV10": [-0.65, 0.0, 5.8, 5.7, 5.7], "optB88-vdW": [-0.39, 0.0, 5.8, 5.7, 5.7], "RPBE": [-0.22, 0.0, 5.8, 5.7, 5.7]}, {"step": "H2* → 2 H*, with no saddle by assumption", "times": "21/4", "note": "Many starts of H2* fell apart as they relaxed on the learned potential PET-MAD, so the simulation lets it split and rejoin with no saddle, beside any path that has one. DFT didn't test that.", "reaction_energy_eV": {"rev-vdW-DF2": -0.57, "r²SCAN+rVV10": -0.62, "optB88-vdW": -0.53, "RPBE": -0.53}}, {"step": "CHC* + H* → C2H2*", "times": "3/2", "rev-vdW-DF2": [-0.27, 0.7, 6.0, 7.3, 8.3], "r²SCAN+rVV10": [-0.17, 0.75, 5.4, 6.8, 7.8], "optB88-vdW": [-0.4, 0.7, 6.0, 7.3, 8.3], "RPBE": [-0.39, 0.7, 6.0, 7.3, 8.2], "bonds_at_the_saddle": "C–H 1.61 Å", "log10_prefactor": 13.5}, {"step": "C2H2* → 2 CH*", "times": "3/2", "rev-vdW-DF2": [-0.46, 0.68, 6.0, 7.1, 8.0], "r²SCAN+rVV10": [-0.57, 0.65, 6.3, 7.4, 8.2], "optB88-vdW": [-0.4, 0.73, 5.4, 6.7, 7.6], "RPBE": [-0.4, 0.72, 5.5, 6.8, 7.7], "bonds_at_the_saddle": "C–C 2.31 Å", "log10_prefactor": 13.1}, {"step": "CH* + H* → CH2*", "times": "3", "rev-vdW-DF2": [0.59, 0.64, 6.3, 7.5, 8.4], "r²SCAN+rVV10": [0.65, 0.69, 5.7, 7.1, 8.0], "optB88-vdW": [0.56, 0.64, 6.3, 7.6, 8.4], "RPBE": [0.55, 0.62, 6.6, 7.8, 8.6], "bonds_at_the_saddle": "C–H 1.44 Å", "log10_prefactor": 13.2}, {"step": "CH2* + H* → CH3*", "times": "3", "rev-vdW-DF2": [0.18, 0.59, 6.7, 7.9, 8.7], "r²SCAN+rVV10": [0.23, 0.64, 6.1, 7.4, 8.3], "optB88-vdW": [0.12, 0.58, 6.8, 7.9, 8.8], "RPBE": [0.14, 0.58, 6.8, 7.9, 8.8], "bonds_at_the_saddle": "C–H 1.58 Å", "log10_prefactor": 13.1}, {"step": "CH3* + H* → CH4*", "times": "3", "rev-vdW-DF2": [0.05, 0.67, 6.7, 8.0, 9.0], "r²SCAN+rVV10": [0.22, 0.79, 5.3, 6.9, 8.1], "optB88-vdW": [-0.15, 0.57, 7.7, 8.9, 9.8], "RPBE": [-0.47, 0.44, 9.0, 10.0, 10.7], "bonds_at_the_saddle": "C–H 1.55 Å", "log10_prefactor": 13.9}, {"step": "CH4* → CH4(g)", "times": "3", "rev-vdW-DF2": [0.14, 0.14, 11.2, 11.3, 11.3], "r²SCAN+rVV10": [0.21, 0.21, 10.6, 10.8, 10.9], "optB88-vdW": [0.19, 0.19, 10.8, 10.9, 11.0], "RPBE": [-0.11, 0.0, 13.0, 13.1, 13.1], "log10_prefactor": 12.6}]}]}, "competing_reactions": {"fastest_steps_of_each_reactant_and_ligand": {"Rh(acac)(CO)2*": [{"step": "Rh(acac)(CO)2* → Rh(acac)(CO)* + CO*", "rev-vdW-DF2": [-0.12, 0.24, 10.6, 11.0, 11.3], "r²SCAN+rVV10": [-0.1, 0.23, 10.6, 11.1, 11.4], "optB88-vdW": [-0.08, 0.25, 10.5, 10.9, 11.3], "RPBE": [-0.17, 0.24, 10.6, 11.0, 11.3], "bonds_at_the_saddle": "Rh–C 2.66 Å", "log10_prefactor": 13.1}, {"step": "Rh(acac)(CO)2* → Rh(CH3C(O)CHC(CH2)O)(CO)2* + H*", "values": "as above"}, {"step": "Rh(acac)(CO)2* → Rh(CO)2* + acac*", "note": "Its top is the highest of several saddles.", "rev-vdW-DF2": [0.21, 0.96, 3.4, 5.1, 6.4], "r²SCAN+rVV10": [0.13, 0.95, 3.4, 5.2, 6.4], "optB88-vdW": [0.35, 0.98, 3.1, 4.9, 6.2], "RPBE": [0.41, 0.9, 4.0, 5.6, 6.8], "bonds_at_the_saddle": "Rh–O 2.63 Å", "log10_prefactor": 13.6}, {"step": "Rh(acac)(CO)2* → Rh(acac)(CO)2(g)", "rev-vdW-DF2": [3.27, 3.27, -15.3, -9.2, -5.0], "r²SCAN+rVV10": [3.95, 3.95, -22.5, -15.2, -10.1], "optB88-vdW": [3.27, 3.27, -15.3, -9.3, -5.0], "RPBE": [0.67, 0.67, 12.4, 13.1, 13.1], "log10_prefactor": 19.5}], "H2*": [{"step": "H2* → 2 H*", "rev-vdW-DF2": [-0.57, 0.02, 13.0, 13.1, 13.1], "r²SCAN+rVV10": [-0.62, 0.01, 13.0, 13.1, 13.1], "optB88-vdW": [-0.53, 0.04, 13.0, 13.1, 13.1], "RPBE": [-0.53, 0.03, 13.0, 13.1, 13.1], "bonds_at_the_saddle": "H–H 1.17 Å", "log10_prefactor": 13.3}, {"step": "H2* → H2(g)", "values": "as above"}], "acac*": [{"step": "acac* → CH3C(O)CHC(CH2)O* + H*", "rev-vdW-DF2": [-0.29, 0.39, 10.5, 11.1, 11.4], "r²SCAN+rVV10": [-0.41, 0.32, 11.2, 11.6, 11.9], "optB88-vdW": [-0.25, 0.46, 9.8, 10.4, 10.9], "RPBE": [-0.26, 0.43, 10.1, 10.7, 11.2], "bonds_at_the_saddle": "C–H 1.42 Å", "log10_prefactor": 14.5}], "CO*": [{"step": "CO* → CO(g)", "values": "as above"}, {"step": "CO* → C* + O*", "rev-vdW-DF2": [0.96, 2.8, -16.9, -11.8, -8.2], "r²SCAN+rVV10": [0.79, 2.83, -17.2, -12.1, -8.4], "optB88-vdW": [1.0, 2.84, -17.4, -12.2, -8.5], "RPBE": [1.24, 3.04, -19.5, -13.9, -10.0], "bonds_at_the_saddle": "C–O 1.86 Å", "log10_prefactor": 12.8}]}, "the_precursor_alone": {"about": "One dose and purge of the precursor on the clean face at 400 °C, in rev-vdW-DF2's simulation.", "gases_given_off_less_taken_up_per_nm2": {"CO(g)": 180, "H2(g)": 93, "C2H2(g)": 57, "Rh(acac)(CO)2(g)": -51, "CH2CO(g)": 30}, "left_on_each_nm2": {"C2*": 4.8, "C*": 1.1, "CHC*": 0.07}, "one_of_its_routes": "Rh(acac)(CO)2(g) → Rh(s) + CH2CO(g) + C2H2(g) + 3 CO(g) + 3/2 H2(g)", "steps": [{"step": "Rh(acac)(CO)2(g) → Rh(acac)(CO)2*", "values": "as above"}, {"step": "Rh(acac)(CO)2* → Rh(CH3C(O)CHC(CH2)O)(CO)2* + H*", "values": "as above"}, {"step": "Rh(CH3C(O)CHC(CH2)O)(CO)2* → Rh(CO)2* + CH3C(O)CHC(CH2)O*", "values": "as above"}, {"step": "CH3C(O)CHC(CH2)O* → CH2C(O)CHC(CH2)O* + H*", "values": "as above"}, {"step": "CH2C(O)CHC(CH2)O* → CH2C(O)CHC(CH)O* + H*", "values": "as above"}, {"step": "CH2C(O)CHC(CH)O* → CH2C(O)CHCO* + CH*", "values": "as above"}, {"step": "CH2C(O)CHCO* → CH2C(CH)O* + CO*", "values": "as above"}, {"step": "CH2C(CH)O* → CH2C(C)O* + H*", "values": "as above"}, {"step": "Rh(CO)2* → Rh(CO)* + CO*", "values": "as above"}, {"step": "CH2C(C)O* → CH2CO* + C*", "values": "as above"}, {"step": "CH2CO* → CH2CO(g)", "rev-vdW-DF2": [1.78, 1.78, -0.5, 2.7, 4.9], "r²SCAN+rVV10": [2.08, 2.08, -3.7, 0.0, 2.6], "optB88-vdW": [1.71, 1.71, 0.2, 3.3, 5.4], "RPBE": [0.81, 0.81, 9.8, 11.2, 12.1], "log10_prefactor": 18.3}, {"step": "Rh(CO)* → Rh* + CO*", "values": "as above"}, {"step": "CO* → CO(g)", "times": "3", "values": "as above"}, {"step": "C* + H* → CH*", "values": "as above"}, {"step": "2 CH* → C2H2*", "values": "as above"}, {"step": "C2H2* → C2H2(g)", "rev-vdW-DF2": [2.86, 2.86, -13.0, -7.8, -4.2], "r²SCAN+rVV10": [3.15, 3.15, -16.1, -10.4, -6.4], "optB88-vdW": [2.71, 2.71, -11.5, -6.6, -3.1], "RPBE": [2.1, 2.1, -5.0, -1.2, 1.5], "log10_prefactor": 17.3}, {"step": "2 H* → H2*", "times": "3/2", "rev-vdW-DF2": [0.57, 0.59, 7.6, 8.9, 9.8], "r²SCAN+rVV10": [0.62, 0.63, 7.1, 8.5, 9.4], "optB88-vdW": [0.53, 0.57, 8.1, 9.3, 10.1], "RPBE": [0.53, 0.55, 8.1, 9.3, 10.1], "bonds_at_the_saddle": "H–H 1.17 Å", "log10_prefactor": 14.1}, {"step": "H2* → H2(g)", "times": "3/2", "values": "as above"}, {"step": "Rh* → Rh(s)", "values": "as above"}]}, "by_thermodynamics": {"about": "Each reactant's most favourable overall reaction by itself or with the film, whatever its rate, among the calculated solids and this network's gases, by rev-vdW-DF2's free energy at 300 °C.", "Rh(acac)(CO)2": {"reaction": "Rh(acac)(CO)2(g) → Rh(s) + 13/4 C(s) + 2 CO2(g) + 7/4 CH4(g)", "electronic energy, and free energy at 200, 300 and 400 °C with each gas at 1 bar, in eV": {"rev-vdW-DF2": [-2.56, -4.16, -4.47, -4.76], "r²SCAN+rVV10": [-2.56, -4.16, -4.46, -4.75], "optB88-vdW": [-2.48, -4.07, -4.38, -4.67], "RPBE": [-2.2, -3.8, -4.1, -4.4]}, "agreement": "The functionals agree on the sign at 300 °C, where they differ by up to 0.37 eV, or 9% of its mean size."}, "H2": "none"}, "decomposition_in_the_gas": {"method": "Single points in Gaussian bases in our DFT code, on PBE0-D3(BJ) structures, for the single steps that a search with the learned potential OrbMol-v2 found likeliest. Saddles have transition-state theory's rates, and bonds that break without one a ceiling, from rejoining at every collision. The rates are for 10 Pa of the vapour in 100 Pa of N2, and are forward ones alone, so less is lost where the products rejoin. Surfaces, chains and routes of several steps aren't counted, and can be far faster. Against 5 measured rates of silanes' and aluminium alkyls' eliminations at high pressure, the rates were off by a mean factor of 18.1 in ωB97M-V, 19.8 in PBE0-D3(BJ) and 86.0 in r²SCAN-D4. As free-energy barriers, in ωB97M-V, 8 differences between them of over 0.2 eV (0.68 on average) were 29% off, and 100% had the right sign. So ωB97M-V missed our pass mark (tenfold, with differences under 50% off and 85% right in sign). No transition metal's rate was checked, nor the slowing at low pressure. These rates aren't in the simulation.", "Rh(acac)(CO)2": {"no_result": "It isn't given here."}, "H2": {"fastest_at_400_°C": "H2 → 2 H", "log10 of a ceiling on the calculated channels' forward rate per second at 200, 300 and 400 °C": {"ωB97M-V": [-39.8, -31.6, -25.8], "PBE0-D3(BJ)": [-38.0, -30.1, -24.5], "r²SCAN-D4": [-39.4, -31.3, -25.6], "ωB97M(2)": [-39.8, -31.6, -25.8], "CCSD(T)": [-40.2, -31.9, -26.1]}}}}, "simulated_growth": {"about": "Simulated every 25 °C. Growth is the metal's atoms a nm² in the last cycle, and counts from 0.15. It's unlimited, as in chemical vapour deposition, if it's over 30 or if a dose of the precursor by itself still deposits over a quarter as much after 200 to 1,900 s of it, on the shared steps, which lack any traps or routes that this cycle's add. That deposit may then still be changing, by tenfold or more. What one reactant deposits otherwise is named at about that share, and etching is a net loss of the metal. Such rates assume an endless supply of gas. Self-limited growth needn't be saturated, since the cycle may clear the residues that stop a reactant by itself. A window is where growth is self-limited, the metal's share of the deposit is within 9 at.% of the film's, the precursor doesn't go on depositing with its residues, and no foreign solid is named. One is named only if it's favoured at the end of every dose (in unlimited growth, of the precursor's), among the elements and the incomplete set of compounds, nearly all binary, that were calculated. The face also has to hold over one atom a nm² of each of its foreign elements, even if only in whole ligands, so a solid may be favoured within a window too. Of several, the one that gains most for each of its atoms is named, though another may be more stable. All four functionals put every checked deposition from a halide, a carbonyl or RuO4 too far uphill, by about half of its enthalpy's mean size, so a lack of growth, or etching, may be false even where they agree.", "doubt": "The precursor's carbon has no sink in the model's main runs, so any that stays shuts the face, and limits the growth by assumption. A lack of deposition by the precursor alone, or a window's upper end, is therefore no sign that it's stable. In the other limit, if its carbon can also become graphite with no barrier, which may be too easy, the precursor alone first goes on depositing at 150 °C in rev-vdW-DF2. Only bare C atoms and chains become graphite, so any other fragments can jam the face, and delay that by over 100 K.", "rev-vdW-DF2": {"°C": [100, 150, 200, 250, 300, 350, 400], "Rh in a cycle": [0.024, 0.92, 4.5, 4.5, 6.0, 16, 51], "Rh from the precursor alone, with no sink for its carbon": [0.0079, 0, 0.009, 0.26, 1.7, 11, 47], "Rh from the precursor alone, if its residues can form solids, and its carbon graphite, with no barrier": [0.013, 1.1, 26, 460, 4900, 30000, 100000], "C left in broken ligands by its first dose": [5.2, 6.8, 14, 12, 11, 11, 11], "at_100_°C_where_the_cycles_give_no_growth": {"left_on_each_nm2": {"CO*": 11, "CH3C*": 0.41, "H*": 0.14}, "most_limiting_step": "CO* → CO(g), in the dose and purge of Rh(acac)(CO)2. Its barrier on the bare face is 2.10 eV. Made ten times faster both ways, it raises the growth a few cycles later from 0.024 to 0.12, the most of 2 tried that pile up no residue. Over the last 20 of 200 more cycles the mean growth is 0.12 with that haste, and 0.021 without."}}, "r²SCAN+rVV10": {"outcomes": {"50 to 75 °C": "no growth of Rh, with solid C favoured", "100 to 150 °C": "no growth of Rh", "175 °C": "self-limited growth, with solid C favoured", "200 to 325 °C": "self-limited growth", "350 to 650 °C": "unlimited growth, with solid C favoured"}, "°C": [100, 150, 200, 250, 300, 350, 400], "Rh in a cycle": [0, 0.096, 2.8, 5.0, 4.9, 7.1, 19], "Rh from the precursor alone, with no sink for its carbon": [0, 0.029, 0, 0.042, 0.4, 2.4, 14], "Rh from the precursor alone, if its residues can form solids, and its carbon graphite, with no barrier": [0.0082, 0.077, 3.3, 69, 860, 7000, 40000], "C left in broken ligands by its first dose": [8.6, 6.2, 9.4, 14, 12, 12, 12], "at_150_°C_where_the_cycles_give_no_growth": {"left_on_each_nm2": {"CO*": 11, "H*": 1.2, "CH*": 0.4, "CH3C*": 0.095}, "most_limiting_step": "CO* → CO(g), in the dose and purge of Rh(acac)(CO)2. Its barrier on the bare face is 2.30 eV. Made ten times faster both ways, it raises the growth a few cycles later from 0.096 to 0.43, the most of 14 tried that pile up no residue. Over the last 20 of 200 more cycles the mean growth is 0.31 with that haste, and 0.095 without."}}, "optB88-vdW": {"outcomes": {"50 to 100 °C": "no growth of Rh, with solid C favoured", "125 to 175 °C": "self-limited growth, with solid C favoured", "200 to 225 °C": "self-limited growth", "250 to 650 °C": "unlimited growth, with solid C favoured"}, "°C": [100, 150, 200, 250, 300, 350, 400], "Rh in a cycle": [0.076, 0.26, 5.5, 6.7, 26, 150, 520], "Rh from the precursor alone, with no sink for its carbon": [0.021, 0, 0.16, 2.5, 22, 140, 510], "Rh from the precursor alone, if its residues can form solids, and its carbon graphite, with no barrier": [0.02, 2.9, 15, 160, 2500, 26000, 120000], "C left in broken ligands by its first dose": [9.2, 9.7, 15, 12, 11, 10, 10], "at_100_°C_where_the_cycles_give_no_growth": {"left_on_each_nm2": {"CO*": 8.4, "CH3C*": 2.0, "CH*": 0.11}, "most_limiting_step": "CO* → CO(g), in the dose and purge of Rh(acac)(CO)2. Its barrier on the bare face is 2.00 eV. Made ten times faster both ways, it raises the growth a few cycles later from 0.076 to 0.3, the most of 15 tried that pile up no residue. Over the last 20 of 200 more cycles the mean growth is 0.16 with that haste, and 0.076 without."}}, "RPBE": {"outcomes": {"50 to 175 °C": "no growth of Rh, with solid C favoured", "200 to 400 °C": "self-limited growth, with solid C favoured", "425 to 650 °C": "self-limited growth"}, "°C": [100, 150, 200, 250, 300, 350, 400], "Rh in a cycle": [0.034, 0.075, 0.22, 0.42, 0.57, 0.65, 0.7], "Rh from the precursor alone, with no sink for its carbon": [0.0064, 0, 0, 0, 0, 0, 0], "Rh from the precursor alone, if its residues can form solids, and its carbon graphite, with no barrier": [0.021, 0.55, 3.9, 23, 150, 210, 120], "C left in broken ligands by its first dose": [1.8, 1.8, 2.5, 3.0, 2.8, 2.6, 2.5], "at_175_°C_where_the_cycles_give_no_growth": {"left_on_each_nm2": {"C*": 2.6, "CH*": 0.13}, "most_limiting_step": "CH3* + H* → CH4*, in the dose and purge of H2. Its barrier on the bare face is 0.44 eV. Made ten times faster both ways, it raises the growth a few cycles later from 0.12 to 0.33, the most of 22 tried that pile up no residue. Over the last 20 of 200 more cycles the mean growth is 0.33 with that haste, and 0.12 without."}}, "rev-vdW-DF2, if every adsorbate crowds every other": {"50 to 100 °C": "no growth of Rh, with solid C favoured", "125 to 175 °C": "self-limited growth, with solid C favoured", "200 to 275 °C": "self-limited growth", "300 to 650 °C": "unlimited growth, with solid C favoured"}}, "one_simulated_cycle": {"about": "Cycle 3 of rev-vdW-DF2's simulation at 225 °C, on each nm². Only the largest amounts are given.", "doses": [{"dose": "Rh(acac)(CO)2", "gases_given_off_less_taken_up": {"CO(g)": 18, "H2(g)": 8.3, "Rh(acac)(CO)2(g)": -4.6, "C2H2(g)": 0.26, "CH2CO(g)": 0.25}, "left_after_its_purge": {"CH3C*": 3.5, "CHC*": 2.5, "CH*": 1.2, "C2*": 0.11, "CH2C*": 0.076}}, {"dose": "H2", "gases_given_off_less_taken_up": {"H2(g)": -18, "CH4(g)": 13, "C2H4(g)": 0.13}, "left_after_its_purge": {"C*": 0.69}}]}, "simulated_window_up_to_400_°C": {"rev-vdW-DF2": "125 and 200 to 275 °C", "r²SCAN+rVV10": "200 to 325 °C", "optB88-vdW": "200 to 225 °C", "RPBE": "none", "agreement": "The functionals disagree on whether there is one.", "rev-vdW-DF2, if every adsorbate crowds every other": "200 to 275 °C", "what the precursor's own deposition leaves of each window if its carbon can also become graphite with no barrier": {"rev-vdW-DF2": "125 °C", "r²SCAN+rVV10": "none", "optB88-vdW": "none"}, "caveat": "Within rev-vdW-DF2's window, a long dose of the precursor by itself favours solid C. It might go on decomposing on that solid, which the model can't show, so a real window may end far lower.", "solids_within_a_cycle": "At 225 °C rev-vdW-DF2 favours solid C after Rh(acac)(CO)2, by 1.14 eV an atom. The model keeps such atoms on top, for another dose to remove, so a real film may be less pure, or that solid.", "self-limited growth, without the window's other conditions": {"rev-vdW-DF2": "125 to 275 °C", "r²SCAN+rVV10": "175 to 325 °C", "optB88-vdW": "125 to 225 °C", "RPBE": "200 to 400 °C"}}}